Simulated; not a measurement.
{"formula": "RbLaCu2As2", "space_group": "P-3m1", "property": "band gap", "method": {"name": "HSE06, without phonons or spin–orbit coupling", "program": "dft", "known_error": "In our tests HSE06 closed several narrow gaps, of up to 0.3 eV, and an optical one of 0.75 eV. A zero can also be false where the real crystal has a lower symmetry."}, "caution": "The crystal's structure or ground state is in some doubt; see the notes after the results.", "values": {"band_gap_eV": 0.0}, "structure": {"cell": {"a": 4.236, "c": 9.34}, "sites": [["Rb", "1a", 0, 0, 0], ["La", "1b", 0, 0, 0.5], ["Cu", "2d", "1/3", "2/3", 0.2829], ["As", "2d", "1/3", "2/3", 0.7105]], "relaxed_in": "r²SCAN", "starting_structure": "a calculated one from the Alexandria database"}, "ground_state": {"method": "r²SCAN", "program": "dft", "energy_above_hull_meV_per_atom": 0, "band_gap_eV": 0.0, "magnetic_order": "none"}, "notes_on_the_results": {"notes": ["The bands touch, cross or nearly do, so any gap is under 0.05 eV.", "The band edges aren't followed once the gap has closed, so how far the bands overlap or have crossed is unknown.", "The remaining notes are on the crystal's structure and ground state.", "The ground state's bands, in r²SCAN, touch or overlap only slightly, and that functional can close a real gap."]}, "run_times": {"this_property": ["HSE06 single point with band energies (6 atoms, 144 k-points, bands at 2 k-points): 41 s on 16 vCPUs (Intel Xeon)."]}}